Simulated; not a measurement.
{"formula": "Cs2CaCu3F12", "space_group": "R-3m", "property": "electric field gradients and quadrupole couplings", "method": {"name": "r²SCAN", "program": "dft", "known_error": "In our tests on 74 crystals, none a known magnet or with a U, 83 quadrupole couplings lay typically 10% from the measured ones, but small ones can be far off, and in four salts with nearly degenerate d orbitals Fe's Mössbauer splittings were mostly 1.6 to 3 times too large."}, "notes": ["The gradients are for atoms at rest. Vzz is the tensor's principal value of largest size. A coupling is the size of eQVzz/h, for the isotope's tabulated quadrupole moment Q (Stone, IAEA, INDC(NDS)-0833, 2021). A site's number counts its element's sites in the structure's order.", "The remaining notes are on the crystal's structure and ground state.", "Without a U, r²SCAN can turn an insulating oxide or halide with moments into a metal.", "r²SCAN can give a metal moments that are too large, or that the real one lacks, and can choose the wrong order."], "caution": "Some of these results are doubtful; see the notes after them.", "values": {"sites": {"Cs": {"Vzz_1e21_V_per_m2": -1.4, "asymmetry": 0.39, "isotope": "133Cs", "quadrupole_coupling_size_MHz": 0.116, "highest_NQR_line_MHz": 0.024}, "Ca": {"Vzz_1e21_V_per_m2": 2.41, "asymmetry": 0.02, "isotope": "43Ca", "quadrupole_coupling_size_MHz": 2.38, "highest_NQR_line_MHz": 0.509}, "Cu": {"Vzz_1e21_V_per_m2": -8.71, "asymmetry": 0.1, "Vzz_axis": "towards a neighbouring F", "isotope": "63Cu", "quadrupole_coupling_size_MHz": 46.3, "highest_NQR_line_MHz": 23.2}, "F1": {"Vzz_1e21_V_per_m2": 16.4, "asymmetry": 0.24}, "F2": {"Vzz_1e21_V_per_m2": 11.8, "asymmetry": 0.11}}}, "structure": {"cell": {"a": 7.372, "c": 17.993}, "sites": [["Cs", "6c", 0, 0, 0.3849], ["Ca", "3a", 0, 0, 0], ["Cu", "9d", 0.5, 0, 0.5], ["F", "18h", 0.1273, 0.8727, 0.1734], ["F", "18h", 0.1527, 0.8473, 0.9372]], "relaxed_in": "r²SCAN", "starting_structure": "a calculated one from the Alexandria database"}, "ground_state": {"method": "r²SCAN", "program": "dft", "energy_above_hull_meV_per_atom": 0, "magnetic_order": "ferrimagnetic", "kind_of_order_is_decided_in_this_method": false}, "notes_on_the_results": {"notes": ["Among the atoms of Cu, Vzz lies along 3 different directions.", "By Löwdin's projections, Cu's d orbitals hold 8.89 electrons, and dxy + dx²−y² − (dxz + dyz)/2 − dz² is −0.24, with z along the axis of Vzz. These counts move charge from anions to cations, so they compare only between sites with like neighbours, and to about 0.03 electron. A positive imbalance makes Vzz more positive, but uneven p orbitals, which aren't counted, often outweigh it.", "At Cs, Ca, F1 and F2, a coarser mesh of k-points may change the gradient by up to a quarter, or by 0.04 × 10²¹ V/m² where it is small.", "The gradients are those of the magnetic state, whose order, uneven filling of the orbitals or slight distortion can give a site a gradient or an asymmetry that the structure's symmetry forbids. Where it makes a site's atoms differ, the largest is given. Vzz runs from −8.71 to +4.54 at Cu, from +15.5 to +16.4 at F1 and from +11.1 to +11.8 at F2. An NQR line leaves out the hyperfine field of that order, which would split it.", "The remaining notes are on the crystal's structure and ground state.", "The magnetic order is undecided, since the lowest states are too close to rank with confidence.", "A non-collinear magnetic order, of which none was calculated, is likely to be lower.", "In its magnetic order, a distortion strains the crystal by up to 1.0% and shifts atoms by up to 0.03 Å, which is averaged out in the structure that is given.", "The ground state's Fermi level lies about 0.5 eV above a gap of about 0.5 eV, with 1 electron between them for every 18 atoms."]}, "run_times": {"this_property": ["r²SCAN single point with electric field gradients, 2 runs (18 atoms, spin-polarised): 65 s (7×7×7 k-mesh) and 3.1 min (700 k-points) on 16 vCPUs (Intel Xeon).", "r²SCAN single point (18 atoms, 400 k-points, spin-polarised): 59 s on 16 vCPUs (AMD EPYC).", "Together these used 82 vCPU-minutes."]}}